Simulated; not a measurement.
{"formula": "Yb2Co2SiC", "space_group": "Immm", "property": "magnetic ground state among collinear orders", "method": {"name": "r²SCAN", "program": "dft", "known_error": "On metals of V to Ni other than oxides and halides in our tests, it told rightly whether a magnet has a net moment or is an antiferromagnet in 82 of 96, made strong magnets' net moments 14% too large on average, and gave moments to 13 of 22 that have no magnetic order. Its competing phases and elements may have used any of our builds. Put on one zero, their energies agreed within 0.13 meV per atom in nine of ten, but about one magnetic run in fifty ended in another state."}, "notes": ["The moments are spins alone, and a site's is that within a sphere whose radius is about 0.4 of its atom's shortest bond.", "The values with spin–orbit coupling rest on a further run, with no atom moved and the spins started along c. All the others leave it out.", "r²SCAN binds trivalent Yb too weakly, by about 0.6 eV for each Yb atom beyond its usual error, and divalent YbCl₂ by 0.4, in our tests against measurement. It also puts Yb's filled 4f levels too high, which narrows the gap of a compound of divalent Yb or closes it.", "Plain r²SCAN's moments in the antiferromagnetic metals that we tested were about right where the measured ones are large, but 1 to 2 μB too high where those are about 2 μB or less. Plain r²SCAN also gives moments, small or large, to many metals that have no magnetic order."], "caution": "Some of these results are doubtful; see the notes after them.", "structure": {"cell": {"a": 3.82, "b": 5.972, "c": 8.535}, "sites": [["Yb", "4i", 0, 0, 0.31], ["Co", "4g", 0, 0.2061, 0], ["Si", "2b", 0, 0.5, 0.5], ["C", "2d", 0.5, 0, 0.5]], "relaxed_in": "r²SCAN", "starting_structure": "a guess, made by putting other elements into another crystal's structure, and relaxing or resizing it with learned potentials"}, "values": {"magnetic_order": "antiferromagnetic", "kind_of_order_is_decided_in_this_method": false, "net_moment_μB_per_formula_unit": 0.0, "site_moments_μB": {"Yb": [0.27, -0.27], "Co": [0.5, -0.5]}, "with_spin_orbit": {"sizes_of_spin_moments_μB": {"Yb": 0.17, "Co": 0.44}}, "without_it_on_the_same_k_points": {"sizes_of_spin_moments_μB": {"Yb": 0.28, "Co": 0.5}}, "list_of_orders": [{"order": "the ground state's order (spins opposed in all of the Co–Co pairs at 3.50 Å, none at 3.80 Å, all of the Yb–Yb pairs at 3.26 Å and half at 3.68 Å)", "energy_meV_per_magnetic_atom": -1.9}, {"order": "spins opposed in all of the Co–Co pairs at 3.50 Å, all at 3.80 Å, none of the Yb–Yb pairs at 3.26 Å and half at 3.68 Å (0.3 μB on Co)", "energy_meV_per_magnetic_atom": -0.1}, {"order": "parallel spins (0.1 μB on Co)", "energy_meV_per_magnetic_atom": 0}]}, "ground_state": {"method": "r²SCAN", "program": "dft", "energy_above_hull_meV_per_atom": 0}, "notes_on_the_results": {"notes": ["By their coarse meshes of k-points, the list's energies can be several meV off.", "The magnetic order is undecided, since the lowest states are too close to rank with confidence. One of them has a net moment of 0.7 μB per formula unit, and the values are for another. Co spins are parallel out to 2.46 Å, and opposed in all of the Co–Co pairs at 3.51 Å and in none at 3.82 Å. Yb spins are opposed in all of the Yb–Yb pairs at 3.24 Å and in half at 3.69 Å. The spins form (011) layers 2.4 to 2.5 Å apart, two up and two down. DFT often gives a metal weak moments that the real one lacks, so this one's may not be real.", "This is the lowest state found from 11 collinear starts. The list's distances and energies, per Yb or Co atom, are from rougher runs with fewer k-points, on the structure relaxed from parallel spins. With the two compared states relaxed and with the full k-points, this state lies 3.2 meV per Yb or Co atom below parallel spins. The list leaves out further states, from +0.3 up.", "Spin–orbit coupling takes the ground state's density of states at the Fermi level from 1.28 to 1.74 per eV per atom. So large a change may come from a sharp peak, and is then unreliable."]}}